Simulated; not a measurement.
{"film": "amorphous In–Ga–Zn oxide (In:Ga:Zn = 1:2:1)", "defect": "one H in an oxygen vacancy", "method": "Plane-wave PAW DFT in VASP 6.6.1, with the potentials In_d, Ga_d_GW, Zn, O and H, at 450 eV, in a periodic amorphous cell of about 72 metal atoms, made self-consistent at the one k-point (¼, ¼, ¼). Each run begins with a rough one in PBEsol, which in a charged cell gives a BRMIX warning, as it starts from neutral atoms. Every run is a single point at a structure that r²SCAN relaxed in our DFT code, in a cell that a learned potential had quenched. A defect's structure is a minimum from a search about one site. It needn't be the lowest there, nor its charge the stable one. The cell has one defect for about 100 O, and a uniform background cancels any charge. Its O are matched to the perfect film's by the least movement, which also names any vacant site, and a distance from the defect is from the nearest of that site and its H. r²SCAN and LAK are meta-GGAs, and HSE06 is a screened hybrid. A quadrupole coupling, as NMR sees it, is C_Q = eQV_zz/h, where V_zz is the largest principal value in size of the electric field gradient at the nucleus, with the atoms at rest and no spin. η is that tensor's asymmetry, from 0 to 1, and near 1 the sign of C_Q means little. Q is 2.85783 for ²H, −25.58 for ¹⁷O, 772 for ¹¹⁵In, 107 for ⁷¹Ga and 122 for ⁶⁷Zn, in mb (Pyykkö, Mol. Phys. 116, 1328, 2018), the last good to 8%. The cores are frozen, so their polarisation is left out. The atoms described are any H, any hydroxyl's O, the nearest metal to any H on metal and, where electrons are trapped, the nearby metal or pair of metals whose spheres gain most s electrons in r²SCAN. Beside an H, those must also match the metals that hold the electrons in our DFT code. If that leaves no O or no metal, the most changed one is added, which is that within 4 Å whose 1s level the defect moves most, up or down. In, Ga and Zn count as bonded to O within 2.65, 2.35 and 2.5 Å, and to H within 2.45, 2.2 and 2.25, and H to O within 1.3.", "film's_making": "The film is modelled by 8 cubic, periodic and stoichiometric cells of 171 atoms, with no surface and no hydrogen of their own. A learned potential cooled each from a melt, at 10 K/ps from 1,900 to 700 K, at no pressure. r²SCAN relaxed the cells to zero pressure, though a cube keeps a shear stress of about 1 GPa, and aged them: it put a vacancy (neutral, and +2) or a proton at each O, or a hydride beside each metal atom, relaxed, undid that and relaxed again, and kept any form that was over 0.04 eV lower with no O–O or metal–metal bond. A wider search can still find lower ones. A sputtered or ALD film isn't made so, and its structure may differ.", "known_errors": "Against PySCF's r²SCAN with all electrons in 11 small molecules, the gradients at In, Ga and Zn were on average 10 to 12% too small with the usual potentials, and 2 to 4% with semicore ones, which free the next s and p shells. With either they were about 4% too small at O, and 3% too large at H. In four cells of amorphous InGaZnO₄, semicore potentials raised In's by 10%, Ga's by 9% and Zn's by 4%. No value here is corrected for that. In five defects' cells with the usual potentials, a cutoff of 600 eV or four k-points moved an element's in r²SCAN by under 1% on average. No larger cell was tried, and no second code has repeated a film.", "lab_check": "Against seven measured couplings of Zn, Ga and O in crystalline oxides and hydroxides, r²SCAN's median miss was 20%, which misses our bar of 15%, LAK's 20% and HSE06's 18%. r²SCAN's were 20 to 26% too small at three Ga, 43% at the one Zn, and up to 17% too large at three O. With semicore potentials, which we tried afterwards, its median miss was 18%. We found none at In or H, or in a film.", "series": "Quadrupole couplings: single H atoms in oxygen vacancies in amorphous In–Ga–Zn oxide (In:Ga:Zn = 1:2:1)", "cell": {"name": "cell 7, site 159, from a later search", "atoms_with_no_defect": "In18 Ga36 Zn18 O99", "side_Å": 12.81, "film's_density_g/cm³": 5.66}, "charge": "−1", "hydrogen_is": "H on metal", "metals_about_the_vacant_site_in_the_perfect_film": "Ga2Zn", "atoms_within_4_Å_of_the_defect_or_described_below,_by_their_numbers_in_this_cell,_xyz_in_Å": "the vacant site: 0.02 0.79 -0.52; H 170: 0.00 0.00 0.00; Ga 45: -1.07 0.53 -1.29; Zn 56: 0.13 -1.16 1.12; Ga 30: 0.62 2.15 -1.98; O 132: -0.70 0.28 2.41; O 115: -1.25 -2.37 0.10; O 122: -2.63 0.67 -0.04; O 106: -0.72 -1.04 -2.41; O 141: 2.14 -0.66 -1.84; Ga 40: -2.12 1.15 1.66; Ga 33: -0.05 3.50 0.59; O 83: -0.33 3.62 -1.22; O 77: 1.82 -2.32 0.53; O 121: 2.36 2.45 -1.45; Ga 20: -0.64 -2.68 -1.56; O 117: -2.26 1.05 -2.80; O 125: 1.65 2.99 1.21; O 156: -1.57 2.95 1.53; Zn 55: 1.18 -0.45 -3.48; O 161: 0.75 1.62 -3.92; In 15: 3.53 0.77 -1.29; O 116: -0.11 -2.49 2.63; O 111: 2.24 -0.83 2.72; Ga 21: 2.48 -2.44 -1.33; Ga 42: 3.39 -1.62 1.36", "about_this_form": ["In r²SCAN this form's highest filled level lies over the conduction edge or within 0.3 eV of it, so in a larger cell the band may take its electrons.", "Its H is bonded as at charge +1, and metals nearby trap the two further electrons. Except in Ga-rich films with no In, such forms nearly always lie over their site's form at +1 in HSE06, even with the Fermi level at the conduction edge."], "nuclei": [{"nucleus": "²H of atom 170", "is": "an H on metal", "neighbours_(and_how_many_O_each_metal_has)": "Zn at 1.61 Å (4 O), Ga at 1.76 Å (3 O); nearest O at 2.53 and 2.68 Å", "C_Q_MHz": {"r²SCAN": 0.077, "LAK": 0.079, "HSE06": 0.08}, "η": {"r²SCAN": 0.15, "LAK": 0.14, "HSE06": 0.15}}, {"nucleus": "¹⁷O of atom 115", "is": "the most changed O within 4 Å", "neighbours_(and_how_many_O_each_metal_has)": "Ga at 1.80 Å (4 O), Ga at 1.85 Å (4 O), Zn at 2.11 Å (4 O)", "from_the_defect_Å": 2.68, "in_the_perfect_film": "Ga at 1.86 Å (4 O), Ga at 1.93 Å (4 O), Ga at 2.14 Å (5 O), Zn at 2.24 Å (6 O)", "moved_from_there_Å": 0.61, "in_the_perfect_film_in_r²SCAN": {"C_Q_MHz": 3.41, "η": 0.22}, "C_Q_MHz": {"r²SCAN": 5.75, "LAK": 5.43, "HSE06": 5.89}, "η": {"r²SCAN": 0.37, "LAK": 0.39, "HSE06": 0.38}}, {"nucleus": "⁶⁷Zn of atom 56", "is": "the nearest metal to an H on metal", "neighbours": "O at 2.03, 2.10, 2.11 and 2.13 Å; H at 1.61 Å; nearest metal Zn at 3.09 Å", "from_the_defect_Å": 1.61, "in_the_perfect_film": "O at 1.99, 2.05, 2.18, 2.24, 2.33 and 2.36 Å; nearest metal Ga at 3.08 Å", "moved_from_there_Å": 0.39, "in_the_perfect_film_in_r²SCAN": {"C_Q_MHz": -21.4, "η": 0.44}, "C_Q_MHz": {"r²SCAN": -25.5, "LAK": -26.1, "HSE06": -26.5}, "η": {"r²SCAN": 0.71, "LAK": 0.72, "HSE06": 0.69}}, {"nucleus": "⁷¹Ga of atom 30", "is": "a metal with a share of the trapped electrons", "neighbours": "O at 1.84, 1.91 and 2.02 Å; nearest metal Ga at 2.43 Å", "from_the_defect_Å": 2.09, "in_the_perfect_film": "O at 1.82, 1.85, 1.87 and 1.93 Å; nearest metal Ga at 2.88 Å", "moved_from_there_Å": 0.24, "s_electrons_gained_in_r²SCAN": 0.13, "in_the_perfect_film_in_r²SCAN": {"C_Q_MHz": -11.0, "η": 0.28}, "C_Q_MHz": {"r²SCAN": -25.9, "LAK": -27.6, "HSE06": -27.2}, "η": {"r²SCAN": 0.9, "LAK": 0.84, "HSE06": 0.86}}, {"nucleus": "⁷¹Ga of atom 45", "is": "a metal with a share of the trapped electrons", "neighbours": "O at 1.96, 1.98 and 2.01 Å; H at 1.76 Å; nearest metal Ga at 2.43 Å", "from_the_defect_Å": 1.36, "in_the_perfect_film": "O at 1.84, 1.91, 1.92, 1.97 and 2.14 Å; nearest metal Ga at 2.92 Å", "moved_from_there_Å": 0.68, "s_electrons_gained_in_r²SCAN": 0.11, "in_the_perfect_film_in_r²SCAN": {"C_Q_MHz": 14.8, "η": 0.32}, "C_Q_MHz": {"r²SCAN": 14.3, "LAK": 15.4, "HSE06": 14.8}, "η": {"r²SCAN": 0.58, "LAK": 0.66, "HSE06": 0.65}}], "other_atoms_within_4_Å": {"columns": "the atom (and its neighbours), its distance from the defect in Å, C_Q in MHz in the perfect film in r²SCAN, the same here in r²SCAN, LAK and HSE06, and η here in r²SCAN", "rows": ["O 132 (Ga2Zn) 2.53 5.61 5.05 4.70 5.24 0.72", "O 122 (Ga3) 2.69 5.75 6.22 5.82 6.43 0.21", "O 106 (Ga2Zn2) 2.72 1.05 1.99 1.85 2.08 0.87", "O 141 (InGaZn) 2.89 5.81 5.44 5.12 5.61 0.10", "Ga 40 (4 O) 2.93 10.0 11.4 11.4 11.8 0.99", "Ga 33 (4 O) 2.93 13.2 10.5 10.6 11.0 0.65", "O 83 (InGa2) 2.94 5.75 5.68 5.34 5.90 0.84", "O 77 (InGa2Zn) 3.00 1.06 2.24 2.15 2.37 0.18", "O 121 (InGa2) 3.02 3.84 3.84 3.51 4.12 0.74", "Ga 20 (4 O) 3.17 -20.8 22.1 22.1 22.9 0.72", "O 117 (Ga2Zn2) 3.23 3.62 -2.98 -2.83 -3.12 0.69", "O 125 (Ga2Zn) 3.24 5.57 5.38 5.04 5.48 0.54", "O 156 (Ga2Zn) 3.37 5.39 5.56 5.14 5.75 0.48", "Zn 55 (4 O) 3.41 -36.7 -37.5 -38.0 -39.1 0.14", "O 161 (Ga2Zn2) 3.58 -4.20 -3.22 -3.09 -3.24 0.57", "In 15 (5 O) 3.60 -84 -95 -94 -100 0.89", "O 116 (InGaZn2) 3.62 2.67 2.19 2.12 2.27 0.99", "O 111 (Ga3, was Ga3Zn) 3.62 2.79 3.96 3.68 4.12 0.14", "Ga 21 (5 O) 3.72 -9.5 -8.6 -8.5 -8.6 0.99", "Ga 42 (4 O, was 5 O) 4.00 16.1 14.9 15.2 15.5 0.83"]}, "run_times": ["r²SCAN ground state, with core levels and field gradients, in VASP, 2 runs (171 atoms): 624 to 662 s each on 16 vCPUs (AMD EPYC).", "LAK ground state, with core levels and field gradients, in VASP (171 atoms): 1,065 s on 16 vCPUs (AMD EPYC).", "HSE06 ground state, with core levels and field gradients, in VASP (171 atoms): 3,251 s on 16 vCPUs (AMD EPYC)."]}